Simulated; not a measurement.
{"formula": "BaAg2MgV2O8", "space_group": "P-3", "property": "point defect", "of": {"defect": "Li on Mg's site"}, "method": {"name": "HSE06 supercell at one k-point, with the atoms held where r²SCAN left them after a search in PBEsol, and corrected for its size", "program": "VASP 6.6.1, with our DFT code for the band gap and the permittivities, and pydefect 0.10.1 for the correction"}, "notes": ["Charges from +1 to −1 were calculated, in a supercell of 84 atoms whose images lie 9.5 Å apart. There, at one mean-value k-point, away from Γ, VASP relaxed nine defect structures with PBEsol, and then, with r²SCAN, the best at each charge that the defect held. A relaxation stops, often at its first step in the second functional, once it is predicted to gain under 4 meV more in the first or 8 meV in the second, and that gain is counted. One that runs out of steps may have up to 50 meV left. The size correction (after Kumagai and Oba) uses a static permittivity of 10.4 to 16.7 by axis.", "The remaining notes are on the crystal's structure and ground state.", "r²SCAN puts Cu's and Ag's filled d levels too high, so such a compound's gap is typically 0.8 to 1.5 eV too narrow, and can close."], "caution": "Some of these results are doubtful; see the notes after them.", "structure": {"cell": {"a": 5.509, "c": 7.215}, "sites": [["Ag", "2d", "1/3", "2/3", 0.3175], ["Ba", "1a", 0, 0, 0], ["Mg", "1b", 0, 0, 0.5], ["V", "2d", "1/3", "2/3", 0.7489], ["O", "2d", "1/3", "2/3", 0.9815], ["O", "6g", 0.0897, 0.3331, 0.6757]], "relaxed_in": "r²SCAN", "starting_structure": "a calculated one from the Materials Cloud three-dimensional crystals database, as copied in the data set Massive Atomic Diversity"}, "values": {"stable_charges": null, "transition_levels": null}, "ground_state": {"method": "r²SCAN", "program": "our DFT code", "energy_above_hull_meV_per_atom": 0, "magnetic_order": "none"}, "notes_on_the_results": {"notes": ["VASP then ran HSE06 on four of the defect's structures and on the perfect cell, with the atoms held. Those are the states that were stable in r²SCAN or might become so, and the hybrid hasn't tested any other charge. The valence-band top is the perfect cell's highest level, moved by r²SCAN's step from its k-point to the true top, and the gap of 4.4 eV is HSE06's by our DFT code.", "Its levels in HSE06 aren't settled, since not every run finished soundly.", "Counting from the valence-band top, the study from r²SCAN's energies, in the same gap, has (+1/0) at 0.66 eV; (0/−1) at 0.94 eV. Not all of that study's levels are settled.", "These further numbers aren't settled. By HSE06's own states, at 0 and −1, (0/−1) lies 0.56 eV above the valence-band top."], "on_the_method": {"known_error": "Only two deep acceptors' levels were checked, which were 0.06 and 0.13 eV deeper than measured."}}, "run_times": {"this_property": ["Our DFT code, r²SCAN single point (14 atoms, 4×4×4 k-mesh): 8 s on 4 vCPUs (AMD EPYC).", "Our DFT code, HSE06 single point with band energies (14 atoms, 24 k-points, bands at 2 k-points): 29 s on 16 vCPUs (AMD EPYC).", "Our DFT code, r²SCAN single point with band energies (14 atoms, 108 k-points, bands at 4 k-points): 10 s on 4 vCPUs (AMD EPYC).", "Our DFT code, r²SCAN DFPT Γ-point phonons, permittivity and Born charges with their ground state (14 atoms, 4×4×4 k-mesh, further k-points of its own for the field's response): 22 s on 16 vCPUs (AMD EPYC).", "Our DFT code, r²SCAN DFPT Γ-point phonons with their ground state (14 atoms, 192 k-points): 46 s on 16 vCPUs (AMD EPYC).", "pydefect, finite-size charge corrections, 16 runs: 2 to 6 s each on 4 vCPUs, summing to 41 s.", "Its runs, timed or not, include those on the perfect crystal, and the semilocal search for the defect's structures."]}}